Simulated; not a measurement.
{"formula": "BaZn2Sb2", "space_group": "Pnma", "property": "effective masses", "method": {"name": "r²SCAN+rVV10 without spin–orbit coupling or phonons, as the bare bands' conductivity masses, averaged over each edge's carriers at 300 K", "program": "The DFT code and BoltzTraP2 26.3.1", "known_error": "Our tests don't cover masses that fail their checks, or that are from a gap under 0.1 eV."}, "caution": "Some of these results are doubtful; see the notes after them.", "structure": {"cell": {"a": 10.523, "b": 4.495, "c": 11.578}, "sites": [["Ba", "4c", 0.2452, 0.25, 0.1775], ["Zn", "4c", 0.0516, 0.25, 0.8801], ["Zn", "4c", 0.0975, 0.25, 0.4513], ["Sb", "4c", 0.3501, 0.25, 0.4628], ["Sb", "4c", 0.476, 0.25, 0.8385]], "relaxed_in": "r²SCAN+rVV10", "starting_structure": "a calculated one from the Materials Project"}, "values": {"electron_mass_mₑ": null, "hole_mass_mₑ": null}, "ground_state": {"method": "r²SCAN+rVV10", "program": "dft", "energy_above_hull_meV_per_atom": 0, "magnetic_order": "none"}, "notes_on_the_results": {"notes": ["Carrier masses, by BoltzTraP2 on the DFT code's bands in r²SCAN+rVV10 without spin–orbit coupling, whose gap is 0.06 eV. They are averaged over the carriers in all of a band edge's valleys at 300 K, with one relaxation time. Below, k is in the reciprocal axes of the conventional cell. The figures in these notes are only a guide, and aren't given as values.", "Electrons, whose edge lies at a point near k = (0.07, 0, 0): 0.12 mₑ along b, 0.83 along c and 0.92 along a, with a harmonic mean of 0.28. Their density-of-states mass, with all bands and valleys, is 0.54 mₑ. At the edge's own wavevector, the next band lies 0.73 eV higher. Among the states within 0.1 eV of the edge, that vertical distance falls to about 0.32 eV.", "Holes, whose edge lies at a point near k = (0, 0.03, 0): 0.34 mₑ along a, 0.66 along c and 0.70 along b, with a harmonic mean of 0.51. Their density-of-states mass, with all bands and valleys, is 0.77 mₑ. At the edge's own wavevector, the next band lies 0.18 eV lower. Among the states within 0.1 eV of the edge, that vertical distance falls to zero.", "With a gap under 0.1 eV the masses are unsure, since a slight error in the levels could close it, or change a light mass greatly.", "The remaining notes are on the crystal's structure and ground state.", "Learned potentials relaxed some other structures of this formula and put them higher, and DFT didn't calculate them, so one may still be lower.", "In r²SCAN+rVV10, a gap as narrow as this crystal's is often half the real one, or less."]}, "run_times": {"this_property": ["r²SCAN+rVV10 single point with band energies, 7 runs (20 atoms, 84 k-points): from 14 s (bands at 1 k-point) to 54 s (bands at 320 k-points) on 16 vCPUs (AMD EPYC), summing to 4.2 min.", "BoltzTraP2, band interpolation and Boltzmann transport (20 atoms, 8 bands, 577 irreducible k-points): 9 s on 4 vCPUs (Intel Xeon).", "Together these used 68 vCPU-minutes."]}}